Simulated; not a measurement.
{"formula": "Fe3Al", "space_group": "Fm-3m", "property": "the elastic constants, and the bulk, shear and Young's moduli", "method": {"name": "small strains, starting from the crystal as relaxed in optB88-vdW", "program": "VASP 6.6.1", "run_in": "optB88-vdW", "as_run": ["VASP strained the relaxed crystal, in optB88-vdW."], "in_general": "The cell is strained slightly along each independent direction, its atoms are relaxed, and the elastic constants are read from the stresses, in the ground state's own method and magnetic order. The moduli are Hill's means for a dense polycrystal at 0 K. They say how a perfect crystal gives at first, and nothing of when it yields or breaks. Our DFT code, VASP or ABINIT gives the forces and stresses, and our own scripts fit the constants to them. Outside our DFT code they also relax the atoms, and they correct VASP's stress for its cutoff."}, "notes": ["VASP strained the relaxed crystal, in optB88-vdW."], "caution": "Some of these results are doubtful; see the notes after them.", "values": {"bulk_modulus_in_GPa": 179, "shear_modulus_in_GPa": 72, "Young's_modulus_in_GPa": 191}, "structure": {"cell": {"a": 5.723}, "sites": [["Fe", "4a", 0, 0, 0], ["Fe", "8c", 0.25, 0.25, 0.25], ["Al", "4b", 0.5, 0.5, 0.5]], "relaxed_in": "optB88-vdW", "starting_structure": "a calculated one from the Materials Project"}, "notes_on_the_results": {"notes": ["Elastic constants in GPa (atoms relaxed under strains of about 2%): C₁₁ = 215, C₁₂ = 162, C₄₄ = 137.", "A polycrystal, by Hill's mean: bulk modulus 179 GPa, shear modulus 72.0 GPa, Young's modulus 191 GPa, Poisson's ratio 0.32. The crystal is so anisotropic that the mean is only a rough guide, since Reuss's and Voigt's bounds put the shear modulus between 51.4 and 92.7 GPa."]}, "run_times": {"this_calculation": ["The learned potential PET-OMat, finite-difference Hessian to precondition DFT's relaxation, 3 runs (4 atoms): 1 to 6 s each on 4 vCPUs (Intel Xeon), summing to 13 s.", "VASP, optB88-vdW relaxation in a fixed cell for the elastic constants, 3 runs (4 atoms, 18×18×18 k-mesh, spin-polarised): from 1.7 min (1 step) to 16 min (2 steps) on 16 vCPUs, summing to 34 min.", "Together these used 9.0 vCPU-hours."]}}